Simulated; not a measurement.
{"film": "amorphous Al₂SiO₅", "gas": "Ne", "method": "Plane-wave PAW DFT in VASP 6.6.1, at Γ, in fixed periodic cells with one neutral molecule or atom of the gas. The learned potential PET-MAD-S 1.6, with D3, proposed the sites and paths, and chose the optimiser's steps. Any structure here was then relaxed on r²SCAN+rVV10's own forces, with a cutoff of 400 eV and VASP's standard PAW datasets for most non-metals. Those settings also gave the vibrations, and leave multiple bonds such as N₂'s about 1% too long. Energies are single points at those structures, with more accurate datasets and a cutoff of 600 eV, in r²SCAN+rVV10, rev-vdW-DF2, PBE0-D3(BJ) and r²SCAN. The last lacks long-range dispersion, and any of them may prefer another site or path than the first's. Spin is assumed to be absent. Energies have no zero-point or thermal term, unless they say so.", "cells": "The film is modelled by 6 periodic cells, with no surface, which were chosen from 8 for a low energy, a wide gap and few dangling bonds. First the learned potential PET-MAD-S 1.6 quenched them from the melt at a median of about 70 K/ps, with springs to keep hot anions from pairing. r²SCAN, in an earlier build of our DFT code, then aged each by keeping whichever of over 100 local disturbances lowered it, and r²SCAN+rVV10 relaxed it to zero stress. This case tried 5 of them, with their atoms relaxed again in VASP.", "check_against_measurements": "This case has no verdict of its own. r²SCAN+rVV10's medians, with zero-point energy, were compared with measurements by marks that were set beforehand. For He, Ne, H₂, O₂, Ar and N₂ in plain, melt-quenched amorphous SiO₂ they're 0.07 eV from silica glass's heats of solution on average, and five bind too strongly. That passes the mark of 0.1 eV, but is 64% of their mean size, so it shows little more than that they're small. SiO₂ of ordinary density that was built by bond switching does the same.", "known_errors": "These are in r²SCAN+rVV10, with percentages of the values' mean size. A case's cells scatter by 0.12 eV (33%) on average, as a standard deviation, so a median of five is itself rough. In cells of 22 films, nearly all of light elements, eight k-points, relaxing at the final settings, or single points in a second code (our DFT code) each moved the value by at most 0.006 eV (under 2%) on average, as did eight copies of the cell with one molecule, in the learned potential. A harder search from another seed found a site more than 0.05 eV lower in 1 of 30 cells, by 0.38 eV (57% of that one).", "film_alone": {"atoms_in_a_cell": {"Al": 28, "O": 70, "Si": 14}, "density_g_per_cm3": 2.81, "median_gap_at_Γ_eV": {"r²SCAN+rVV10": 4.51, "rev-vdW-DF2": 3.9, "PBE0-D3(BJ)": 6.47, "r²SCAN": 4.6}}, "definitions": "A cell's energy of solution is that of moving one molecule or atom from the vacuum to the lowest site found in that cell, and is negative where it binds. The gas has to stay whole, with no new covalent bond, though it may bind to a metal's ion, and H₂O, NH₃, HF and H₂ to any cation. The potential relaxed it from dozens of starts in each cell, and r²SCAN+rVV10 from the lowest few of those. A real film also has rare sites that cells so small lack, which could hold the first of a gas more tightly. The gas's vibrations are harmonic, with the film held. One whose force constant is negative or under 0.05 eV/Å² is listed as soft, and is raised to that wherever it's used. The film's strain energy is that of its atoms as they stand, with the gas taken away, minus the relaxed film's. Two of the film's atoms count as bonded up to 0.33 Å beyond their covalent radii's sum, but not a metal to a metal, Si or Ge, nor two cations that only share an edge. A bond is listed as broken or made only if their distance also changes by more than 0.5 Å.", "cells_with_a_value": 5, "median_energy_of_solution_eV": {"r²SCAN+rVV10": -0.06, "rev-vdW-DF2": 0.07, "PBE0-D3(BJ)": 0.07, "r²SCAN": 0.06}, "methods_with_dispersion_agree": {"on_the_sign": false, "spread_eV": 0.13, "as_a_percent_of_r²SCAN+rVV10's": 217}, "r²SCAN+rVV10's_median_with_the_gas's_zero-point_energy_eV": -0.04, "by_cell": {"cell 1": {"energy_above_the_free_gas_eV": {"r²SCAN+rVV10": 0.01, "rev-vdW-DF2": 0.17, "PBE0-D3(BJ)": 0.17, "r²SCAN": 0.15}, "r²SCAN+rVV10": {"zero-point_energy_above_the_free_gas's_eV": 0.03, "gas's_wavenumbers_per_cm": [110, 140, 190], "nearest_contacts_Å": "Ne···O 2.61, Ne···O 2.73, Ne···O 2.79, Ne···O 2.79, Ne···O 2.81, Ne···O 2.81", "gas's_Bader_charge": -0.04, "from_its_centre_to_the_untouched_film's_nearest_atom_Å": 2.54, "film's_largest_move_Å": "O 0.07", "film's_strain_energy_eV": 0.01, "film's_bonds_changed": "none", "film's_atoms_within_4_Å_of_that_centre": "O -0.34 -2.42 -0.92; O 1.63 1.86 1.15; O 1.60 -0.59 2.20; O -0.76 1.29 2.36; O -0.05 -0.33 -2.79; O -2.74 0.45 0.45; O 0.84 2.29 -1.40; Al -1.12 -1.56 -2.24; Al -2.20 0.21 2.04; Si 2.12 2.12 -0.40; O 2.84 0.73 -0.87; Al 0.09 1.43 -2.78; O -1.19 -1.15 2.79; Al 0.22 0.07 3.27; O -2.68 -1.03 -1.65; Al 0.12 2.77 1.88; O 0.58 -2.99 1.70; Al 1.13 -3.32 -0.20; Si 1.98 -2.18 1.97; Si -3.53 0.23 -0.92; O 2.64 -2.49 0.50; Al 2.68 0.92 2.41; O -1.31 2.36 -2.59; Al -0.68 3.54 -1.25; O -0.16 3.85 0.47"}}, "cell 2": {"energy_above_the_free_gas_eV": {"r²SCAN+rVV10": -0.12, "rev-vdW-DF2": 0.01, "PBE0-D3(BJ)": 0.01, "r²SCAN": 0.01}, "r²SCAN+rVV10": {"zero-point_energy_above_the_free_gas's_eV": 0.02, "gas's_wavenumbers_per_cm": [50, 80, 160], "nearest_contacts_Å": "Ne···O 2.66, Ne···O 2.78, Ne···Al 2.79, Ne···O 2.89, Ne···O 2.97, Ne···O 3.10", "gas's_Bader_charge": -0.03, "from_its_centre_to_the_untouched_film's_nearest_atom_Å": 2.62, "film's_largest_move_Å": "O 0.04", "film's_strain_energy_eV": 0.01, "film's_bonds_changed": "none", "film's_atoms_within_4_Å_of_that_centre": "O -2.57 0.15 0.67; O 2.52 -1.15 0.25; Al 2.71 0.55 0.38; O 2.16 1.73 -0.84; O -2.24 -1.78 -0.78; O -0.02 -2.16 -2.22; O 0.75 2.89 0.92; Si -3.02 -0.17 -0.90; O 2.25 1.11 1.98; Al 1.62 1.25 -2.48; O -0.03 1.53 -2.84; O 2.03 -0.41 -2.58; O -2.35 -0.14 -2.49; O -1.62 -2.22 2.11; O -1.32 3.02 -1.13; Al -1.79 -2.99 0.50; Al -1.68 -1.84 -2.51; Si 1.23 2.31 2.41; Si 1.11 -1.59 -3.16; O -0.16 1.96 3.16; O -0.36 -3.84 0.07; Al -0.54 3.85 0.16; Si -3.31 0.13 2.09"}}, "cell 3": {"energy_above_the_free_gas_eV": {"r²SCAN+rVV10": -0.15, "rev-vdW-DF2": -0.1, "PBE0-D3(BJ)": -0.08, "r²SCAN": -0.05}, "r²SCAN+rVV10": {"zero-point_energy_above_the_free_gas's_eV": 0.01, "gas's_wavenumbers_per_cm": [40, 50, 70], "nearest_contacts_Å": "Ne···O 2.98, Ne···O 3.06, Ne···O 3.07, Ne···O 3.13, Ne···O 3.25, Ne···Al 3.31", "gas's_Bader_charge": -0.02, "from_its_centre_to_the_untouched_film's_nearest_atom_Å": 2.95, "film's_largest_move_Å": "O 0.46", "film's_strain_energy_eV": 0.02, "film's_bonds_changed": {"made": {"Al–O": 1}}, "film's_atoms_within_4_Å_of_that_centre": "O 2.42 0.14 1.74; O -2.51 1.43 -1.02; O 0.89 -0.92 -2.79; O -0.54 -2.66 -1.56; O -1.48 -2.73 0.96; Al 0.11 -3.30 0.04; O -2.02 -0.51 2.76; O 3.13 1.61 -0.49; Al -3.21 0.00 -1.54; Si 0.93 -2.47 -2.40; O -2.27 -0.97 -2.59; O 1.81 -2.89 -1.07; Si 3.54 0.80 0.78; O 1.85 1.58 -2.92; O 1.03 3.56 -0.90; Al 2.26 2.64 -1.60; Al -1.61 -2.18 2.72; O -2.47 2.65 1.30; O -3.71 -1.07 -0.21; Si 2.10 0.07 -3.25; Al -2.69 1.10 2.58"}}, "cell 4": {"energy_above_the_free_gas_eV": {"r²SCAN+rVV10": -0.06, "rev-vdW-DF2": 0.07, "PBE0-D3(BJ)": 0.07, "r²SCAN": 0.06}, "r²SCAN+rVV10": {"zero-point_energy_above_the_free_gas's_eV": 0.02, "gas's_wavenumbers_per_cm": [80, 130, 150], "nearest_contacts_Å": "Ne···O 2.64, Ne···O 2.70, Ne···Al 2.78, Ne···O 2.78, Ne···O 2.81, Ne···O 2.87", "gas's_Bader_charge": -0.03, "from_its_centre_to_the_untouched_film's_nearest_atom_Å": 2.59, "film's_largest_move_Å": "O 0.05", "film's_strain_energy_eV": 0.01, "film's_bonds_changed": "none", "film's_atoms_within_4_Å_of_that_centre": "O -0.98 1.51 -1.93; O 1.28 -1.76 -1.60; Al -0.13 1.55 2.30; O 1.49 0.63 2.26; O -1.14 0.12 2.57; O -2.63 -0.95 0.66; O 3.00 -0.50 0.13; Si 2.40 -1.92 -0.48; O 1.18 2.88 -1.20; O 0.62 2.96 1.40; Si -0.38 2.98 -1.58; Si -2.50 -0.60 2.22; O 1.88 -2.88 0.70; Al 3.17 0.46 1.61; Al 1.98 3.05 0.31; O -2.47 -0.43 -2.76; Al -2.65 -2.64 0.20; O -1.15 -3.51 0.68; Si -1.82 0.97 -3.19; O -1.73 2.71 2.18; Al 0.49 -3.72 1.34; O -1.32 3.74 -0.47"}}, "cell 5": {"energy_above_the_free_gas_eV": {"r²SCAN+rVV10": 0.01, "rev-vdW-DF2": 0.14, "PBE0-D3(BJ)": 0.16, "r²SCAN": 0.14}, "r²SCAN+rVV10": {"zero-point_energy_above_the_free_gas's_eV": 0.03, "gas's_wavenumbers_per_cm": [90, 130, 190], "nearest_contacts_Å": "Ne···O 2.69, Ne···O 2.70, Ne···O 2.72, Ne···O 2.73, Ne···O 2.73, Ne···O 2.87", "gas's_Bader_charge": -0.03, "from_its_centre_to_the_untouched_film's_nearest_atom_Å": 2.49, "film's_largest_move_Å": "O 0.66", "film's_strain_energy_eV": 0.03, "film's_bonds_changed": {"made": {"Al–O": 1}}, "film's_atoms_within_4_Å_of_that_centre": "O 0.19 2.53 -0.92; O -2.34 -0.71 -1.15; O -0.12 -2.14 1.67; O 1.21 -0.01 2.45; O 1.41 0.59 -2.26; O 2.23 -1.70 0.64; Si 1.37 -1.51 2.05; O -2.17 2.05 0.14; Si 0.46 1.90 -2.35; Al -1.62 -0.42 -2.65; O -2.21 0.06 2.44; O -1.01 1.33 -2.84; Si -1.10 3.19 -0.19; Al -1.79 -1.73 2.37; O 1.85 -2.20 -2.04; Si 2.09 -2.82 -0.61; Al -3.01 1.31 1.42; O -0.30 -1.16 -3.52; Al 1.59 -0.99 -3.28; O -0.33 2.23 3.07; Al -3.43 -1.77 -0.39; Al 3.24 0.85 -1.97; Al 0.72 0.99 3.73; O 3.93 0.01 -0.59"}}}, "notes_on_the_results": {"doubts": ["At cell 5's lowest site, the film has settled 0.06 eV below its first form, even with the gas taken out, so that energy counts from the settled film."]}, "run_times": ["r²SCAN+rVV10 relaxation and vibrations of the free gas, in VASP (1 atoms): 50 s on 16 vCPUs (AMD EPYC).", "single points in r²SCAN+rVV10, then rev-vdW-DF2, then r²SCAN, then PBE0-D3(BJ), in VASP, 17 runs (1 to 113 atoms): 209 to 1,983 s each on 16 vCPUs (AMD EPYC, Intel Xeon).", "r²SCAN+rVV10 relaxation of the film alone, in VASP, 12 runs (112 atoms): 148 to 549 s each on 16 vCPUs (AMD EPYC).", "the search for sites and paths with the learned potential PET-MAD-S 1.6, 5 runs (113 atoms): 1,453 to 4,215 s each on 16 vCPUs (AMD EPYC, Intel Xeon).", "r²SCAN+rVV10 relaxation of the gas at a site, in VASP, 18 runs (113 atoms): 124 to 466 s each on 16 vCPUs (AMD EPYC, Intel Xeon).", "r²SCAN+rVV10 search for the saddle at a top, in VASP, 17 runs (113 atoms): 289 to 1,339 s each on 16 vCPUs (AMD EPYC, Intel Xeon).", "r²SCAN+rVV10 relaxations from both sides of the highest top, in VASP, 5 runs (113 atoms): 981 to 2,345 s each on 16 vCPUs (AMD EPYC, Intel Xeon).", "single points in r²SCAN+rVV10, in VASP, 10 runs (112 atoms): 197 to 340 s each on 16 vCPUs (AMD EPYC, Intel Xeon).", "r²SCAN+rVV10 vibrations of the gas in the held film, in VASP, 10 runs (113 atoms): 332 to 521 s each on 16 vCPUs (AMD EPYC, Intel Xeon)."]}